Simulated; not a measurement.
{"what": "The passage of one Pt atom through monolayer 1T-PtS₂ with one S vacancy in the upper face.", "series": ["Metals through monolayer 1T-PtS₂ with one S vacancy in the upper face (the metal changes)", "Pt through openings in monolayer 1T-PtS₂ (the opening changes)", "Pt through sheets with one chalcogen vacancy in the upper face (the sheet changes)"], "method": "Plane-wave PAW DFT in our DFT code, with a smooth cutoff about 570 eV, Gaussian smearing of 0.01 eV, a dipole correction and a search for lower electronic states at each minimum and top. Structures, and every value that names no other method, are from r²SCAN+rVV10 on Γ alone, at its own lattice constant. The values of HSE06+rVV10, rev-vdW-DF2, RPBE are single points at those structures, and not their own minima or saddles. HSE06's rVV10 has our DFT code's own fitted damping. RPBE has no dispersion. Each value under energies includes the change that r²SCAN+rVV10 gave on a Γ-centred 3×3 k-mesh. The periodic cell is neutral, with one guest, and the sheet free-standing, with no substrate, metal film or field. Energies are static, with no zero-point or thermal terms, and with collinear spin and no spin–orbit coupling.", "search": "The learned potential PET-MAD-S 1.6 proposed the structures: it dropped the atom on up to ten spots of each face (or of one, where they're alike) and put it at 16 random places in the sheet, all within 2.6 Å of the defect's middle, and relaxed 8 ways through, of which 3 had their minima relaxed in DFT. The minima and tops given here were then relaxed in r²SCAN+rVV10, with every atom free and the cell fixed, the tops by a climbing elastic band. The atom was also dropped into the widest channel in r²SCAN+rVV10 itself. The path is the lowest over all those hops, which may be joined through copies by symmetry. Hops that looked far lower than the highest weren't climbed. No path was tried on which the atom stays behind in place of one of the sheet's, so a lower route may exist.", "lab_check": "The barriers are unchecked, as we found no measured one for a metal's passage through a known opening. Against related measurements, mostly on supported sheets or bulk crystals, r²SCAN+rVV10 missed two of our marks. Taking a top under the free atom's energy plus 0.3 eV as passable, it gave 4 of 5 reported outcomes (3 of them inferred with DFT's help), but not the only one that was blocked, Au at bilayer silica. For K on graphene it gave a binding 46% (0.46 eV) stronger, and a height just over 7% lower, than those on graphite, against marks of 25% and 7%. It met our marks on 6 bond lengths in graphene's holes (1.2% off on average; 4 are EXAFS fits of N-doped carbon powders) and on adatoms' sites and magnetism (5 of 6 right, but not Co's site).", "known_errors": "The search can miss a lower path or minimum. A second one, with other random starts and twice the effort, moved 5 of 58 random cases' barriers by over 0.1 eV: one down by 0.4 eV (53%), and four up by 8 to 14%. Another learned potential led DFT to a barrier over 0.1 eV lower in 2 of 27 (by 4 to 5%), and to such a deeper minimum in 1 of 28 (by 7% of its binding). Cells about twice as large moved 10 barriers by 0.05 eV on average (1.5% of their mean, but 45% of the smallest), and their binding energies by up to 7%, though the cases that depend most on the k-mesh weren't among them. In 4 cases VASP, on the same structures, differed by up to 0.02 eV in the barrier (at most 8%) and up to 0.13 eV in the binding energy (29% of that one).", "definitions": "A minimum counts if the guest has pulled none of the sheet's atoms from its place and lies within 3.4 Å of the defect's axis, or else only where no other was found. A landing is the lowest such one that an atom dropped from that side relaxed into, which can lie within the sheet, or at which the proposed paths stopped at over 1.8 Å from the middle on that side, if the way from there has the same top. A barrier is the path's top over that landing, so it leaves out the energy to get away again afterwards. The binding energy is the free atom's and the empty sheet's, less that of the deepest minimum that counts, which needn't lie on the path. A height is over the sheet's middle plane, as that lies about the atom. The solid metal is fcc Pt.", "empty_sheet": {"cell": "Pt16S31", "unstrained_lattice_constant_A": 3.524, "faces_are_alike": false, "widest_straight_channel_radius_to_the_nuclei_A": 1.98, "cell_moment_muB": {"r²SCAN+rVV10": 0.0, "HSE06+rVV10": 0.0, "rev-vdW-DF2": 0.0, "RPBE": 0.0}, "highest_filled_and_lowest_empty_level_from_the_upper_vacuum_eV": {"r²SCAN+rVV10": [-6.29, -5.02], "HSE06+rVV10": [-6.51, -4.86]}, "about": "This is the lowest form that was found from starts near the plain cut. One whose atoms have hopped to other sites could be lower.", "largest_move_as_the_opening_relaxed_A": 0.09}, "free_atom_moment_muB": {"r²SCAN+rVV10": 2.0, "HSE06+rVV10": 2.0, "rev-vdW-DF2": 2.0, "RPBE": 2.0}, "energies": {"barrier_from_above_eV": {"r²SCAN+rVV10": 3.85, "HSE06+rVV10": 3.98, "rev-vdW-DF2": 3.64, "RPBE": 3.72}, "barrier_from_below_eV": {"r²SCAN+rVV10": 1.89, "HSE06+rVV10": 1.92, "rev-vdW-DF2": 1.91, "RPBE": 2.17}, "binding_energy_eV": {"r²SCAN+rVV10": 5.95, "HSE06+rVV10": 5.73, "rev-vdW-DF2": 5.62, "RPBE": 4.48}, "top_over_the_free_atom_eV": {"r²SCAN+rVV10": -2.1, "HSE06+rVV10": -1.76, "rev-vdW-DF2": -1.98, "RPBE": -0.77}, "deepest_minimum_over_the_solid_metal_eV": {"r²SCAN+rVV10": 0.16}, "top_over_the_solid_metal_eV": {"r²SCAN+rVV10": 4.01}, "deepest_minimum_over_an_adatom_on_the_perfect_sheet_eV": {"r²SCAN+rVV10": -2.42, "HSE06+rVV10": -2.62, "rev-vdW-DF2": -2.13, "RPBE": -1.96}, "top_over_an_adatom_on_the_perfect_sheet_eV": {"r²SCAN+rVV10": 1.42, "HSE06+rVV10": 1.36, "rev-vdW-DF2": 1.5, "RPBE": 1.76}}, "agreement": {"barrier_from_above": "The 4 functionals span 0.34 eV (9% of r²SCAN+rVV10's value), and agree on the sign.", "binding_energy": "The 4 functionals span 1.47 eV (25% of r²SCAN+rVV10's value), and agree on the sign.", "top_over_the_free_atom": "The 4 functionals span 1.33 eV (63% of r²SCAN+rVV10's value), and agree on the sign."}, "rates": {"about": "log₁₀ of the passages a second of an atom at the upper landing, by Arrhenius's law with an assumed, and not calculated, attempt frequency of 10¹³ per second. It leaves out getting away on the far side, and the atom's leaving by easier ways.", "at_100_C": {"r²SCAN+rVV10": -39.0, "HSE06+rVV10": -40.8, "rev-vdW-DF2": -36.2, "RPBE": -37.2, "spread_in_decades": 4.6}, "at_400_C": {"r²SCAN+rVV10": -15.8, "HSE06+rVV10": -16.8, "rev-vdW-DF2": -14.3, "RPBE": -14.9, "spread_in_decades": 2.5}}, "landing_from_above": {"height_A": 1.47, "nearest_neighbours_A": {"Pt": [2.53, 2.53, 2.53]}, "guest_hirshfeld_moment_muB": 0.0, "guest_bader_charge_e": -0.03, "largest_move_of_a_sheet_atom_A": 0.07, "cell_moment_muB": {"r²SCAN+rVV10": 0.0, "HSE06+rVV10": 0.0, "rev-vdW-DF2": 0.0, "RPBE": 0.0}, "highest_filled_and_lowest_empty_level_from_the_upper_vacuum_eV": {"r²SCAN+rVV10": [-6.59, -4.48], "HSE06+rVV10": [-6.97, -4.27]}}, "landing_from_below": {"height_A": -2.26, "nearest_neighbours_A": {"S": [2.15, 2.3], "Pt": [2.64]}, "guest_hirshfeld_moment_muB": 0.0, "guest_bader_charge_e": 0.14, "sheet_bonds_opened": ["Pt–S from 2.40 to 3.30 Å"], "largest_move_of_a_sheet_atom_A": 0.7, "cell_moment_muB": {"r²SCAN+rVV10": 0.0, "HSE06+rVV10": 0.0, "rev-vdW-DF2": 0.0, "RPBE": 0.0}, "highest_filled_and_lowest_empty_level_from_the_upper_vacuum_eV": {"r²SCAN+rVV10": [-6.19, -5.34], "HSE06+rVV10": [-6.4, -5.22]}}, "top_of_the_path": {"height_A": 0.73, "nearest_neighbours_A": {"S": [2.25], "Pt": [2.53, 2.53, 2.63]}, "guest_hirshfeld_moment_muB": 0.0, "guest_bader_charge_e": 0.09, "sheet_bonds_opened": ["Pt–S from 2.34 to 3.24 Å", "Pt–S from 2.34 to 3.02 Å"], "sheet_bonds_made": ["Pt–Pt from 3.55 to 2.68 Å"], "largest_move_of_a_sheet_atom_A": 1.21, "cell_moment_muB": {"r²SCAN+rVV10": 0.0, "HSE06+rVV10": 0.0, "rev-vdW-DF2": 0.0, "RPBE": 0.0}, "highest_filled_and_lowest_empty_level_from_the_upper_vacuum_eV": {"r²SCAN+rVV10": [-5.84, -5.25], "HSE06+rVV10": [-6.22, -5.02]}, "energy_of_bending_the_sheet_alone_eV": 4.03}, "path": {"about": "From above to below, in r²SCAN+rVV10, without the finer mesh. Energies count from the landing from above, and the images' include the smearing's entropy.", "steps": [{"minimum_eV": 0.0, "height_A": 1.47, "nearest_neighbours_A": {"Pt": [2.53, 2.53, 2.53]}}, {"hop": "climbed", "top_eV": 3.85, "images_height_A": [1.47, 1.2, 0.73, 0.58, 0.17, -0.42, -1.19], "images_eV": [0.0, 1.83, 3.85, 3.43, 3.0, 2.68, 2.4], "images_cell_moment_muB": [0, 0, 0, 0, 0, 0, 0]}, {"minimum_eV": 2.4, "height_A": -1.19, "nearest_neighbours_A": {"S": [2.23, 2.23, 2.36], "Pt": [2.75]}}, {"hop": "climbed", "top_eV": 2.84, "images_height_A": [-1.19, -1.23, -1.5, -1.64, -1.89, -2.22, -2.32, -2.26], "images_eV": [2.4, 2.58, 2.73, 2.84, 2.65, 2.63, 2.52, 1.92], "images_cell_moment_muB": [0, 0, 0, 0, 0, 0, 0, 0]}, {"minimum_eV": 1.92, "height_A": -2.26, "nearest_neighbours_A": {"S": [2.15, 2.3], "Pt": [2.64]}}], "crosses_this_far_from_the_axis_A": 0.7, "higher_paths_tops_eV": [3.92, 3.96]}, "structures": {"about": "Cartesian positions in Å, from r²SCAN+rVV10, of the guest and of 24 of the sheet's atoms about its way.", "cell": [[14.094, 0.0, 0.0], [-7.047, 12.206, 0.0], [0.0, 0.0, 16.0]], "empty": ["Pt -1.71 0.99 -0.07", "S -1.75 -1.01 -1.29", "Pt -3.51 4.05 0.02", "S -1.72 3.00 1.23", "S -3.53 2.04 -1.23", "Pt 0.00 -1.98 -0.07", "S 1.73 -2.99 1.23", "S 0.00 -4.08 -1.23", "Pt 1.71 0.99 -0.07", "S 3.46 -0.01 1.23", "S 1.75 -1.01 -1.29", "Pt 0.00 4.06 -0.02", "S 1.72 3.00 1.23", "S 0.00 2.02 -1.29", "S -1.77 5.08 -1.25", "Pt 3.51 -2.03 -0.02", "S 3.53 2.04 -1.23", "Pt -5.26 1.01 0.02", "S -3.46 -0.01 1.23", "S -5.28 -1.01 -1.25", "Pt -1.75 -5.07 0.02", "Pt -3.51 -2.03 -0.02", "S -1.73 -2.99 1.23", "S -3.51 -4.07 -1.25"], "landing_from_above": ["Pt 0.00 0.00 1.45", "Pt -1.77 1.02 -0.04", "S -1.76 -1.01 -1.26", "Pt -3.52 4.07 0.01", "S -1.75 3.03 1.24", "S -3.56 2.06 -1.27", "Pt 0.00 -2.05 -0.05", "S 1.75 -3.03 1.24", "S 0.00 -4.11 -1.27", "Pt 1.77 1.02 -0.05", "S 3.49 0.00 1.24", "S 1.76 -1.01 -1.26", "Pt 0.00 4.06 0.00", "S 1.75 3.03 1.24", "S 0.00 2.03 -1.26", "S -1.76 5.08 -1.24", "Pt 3.52 -2.03 0.00", "S 3.56 2.06 -1.27", "Pt -5.28 1.02 0.01", "S -3.49 0.00 1.24", "S -5.28 -1.01 -1.24", "Pt -1.76 -5.08 0.01", "Pt -3.52 -2.03 0.00", "S -1.75 -3.03 1.24", "S -3.52 -4.07 -1.24"], "landing_from_below": ["Pt -2.65 0.80 -2.33", "Pt -1.57 0.94 0.07", "S -1.72 -1.02 -1.26", "Pt -3.52 4.05 -0.09", "S -1.78 2.98 1.17", "S -4.04 2.29 -1.65", "Pt 0.04 -2.03 -0.06", "S 1.76 -3.02 1.29", "S 0.03 -4.10 -1.22", "Pt 1.77 0.99 0.02", "S 3.50 -0.04 1.33", "S 1.80 -1.01 -1.22", "Pt 0.01 4.05 0.00", "S 1.73 3.01 1.29", "S 0.06 1.99 -1.20", "S -1.73 5.07 -1.28", "Pt 3.54 -2.05 0.04", "S 3.53 2.02 -1.16", "Pt -5.31 1.04 -0.06", "S -3.48 0.05 1.17", "S -5.28 -1.01 -1.27", "Pt -1.75 -5.07 0.02", "Pt -3.51 -2.02 -0.03", "S -1.72 -2.99 1.23", "S -3.51 -4.08 -1.25"], "top_of_the_path": ["Pt -0.55 -0.04 0.79", "Pt -2.32 1.77 0.63", "S -1.56 -0.91 -1.02", "Pt -3.54 4.08 0.05", "S -1.60 3.55 1.73", "S -3.61 1.98 -1.20", "Pt 0.11 -2.27 -0.20", "S 1.81 -3.16 1.14", "S 0.04 -4.32 -1.43", "Pt 1.68 0.97 -0.15", "S 3.42 -0.06 1.16", "S 1.79 -1.09 -1.37", "Pt 0.04 4.14 0.10", "S 1.75 2.96 1.23", "S 0.00 2.18 -1.26", "S -1.74 5.08 -1.18", "Pt 3.54 -2.08 -0.08", "S 3.51 2.01 -1.27", "Pt -5.38 1.00 0.03", "S -3.60 0.01 1.36", "S -5.24 -1.01 -1.22", "Pt -1.74 -5.15 -0.08", "Pt -3.43 -2.00 0.01", "S -1.65 -3.13 1.17", "S -3.46 -4.04 -1.30"]}, "run_times": ["relaxation with r²SCAN+rVV10 in our DFT code (3 atoms): 8 s on 8 vCPUs (AMD EPYC).", "starting structures, relaxed by the learned potential PET-MAD-S 1.6 (47 atoms): 30 s on 4 vCPUs (AMD EPYC).", "r²SCAN+rVV10 relaxations in our DFT code, with searches for lower electronic states, 24 runs (47 to 48 atoms): 68 to 219 s each on 16 vCPUs (AMD EPYC, Intel Xeon).", "a search for resting places and paths, by the learned potential PET-MAD-S 1.6 (48 atoms): 465 s on 8 vCPUs (Intel Xeon).", "r²SCAN+rVV10 climbing elastic band in our DFT code, with a search for lower electronic states at its top, 5 runs (48 atoms): 255 to 552 s each on 16 vCPUs (AMD EPYC).", "single points in our DFT code, with searches for lower electronic states, by r²SCAN+rVV10, rev-vdW-DF2, RPBE, 5 runs (1 to 48 atoms): 229 to 418 s each on 16 vCPUs (AMD EPYC).", "HSE06+rVV10 single point in our DFT code, started from r²SCAN+rVV10's, with searches for lower electronic states, 5 runs (1 to 48 atoms): 24 to 45 s each on one H200.", "single points in our DFT code, with searches for lower electronic states, by r²SCAN+rVV10 (47 atoms): 106 s on 16 vCPUs (AMD EPYC).", "r²SCAN+rVV10 relaxation of the solid metal in our DFT code (1 atoms): 10 s on 8 vCPUs (AMD EPYC)."]}